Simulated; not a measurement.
{"series": "Permittivity and gap: perovskite SrTiO₃, as a (hkl) film clamped to the lattice of BaSnO₃", "what_changes": "the film's plane", "about": "These values are gathered from the members' own records, and the series may have further members that aren't given here. A pair of members is compared in the methods that have both. The methods disagree on it if two put it in opposite orders, each by more than any stated margin, and it's otherwise too close to tell if one is within that margin. Signs are counted likewise. A percentage is null where the mean size is within the margin. Agreement between methods doesn't show that they're right.", "quantities": [{"quantity": "1000 over the static permittivity normal to the film", "methods_and_checks": ["DFT in VASP at 0 K, in small ordered cells, from structures that the learned potential PET-MAD proposed. Each functional has its own relaxations. A ferroelectric cell's permittivity is that of one frozen domain. So a dopant or strain that makes it more polar can lower it here, and yet raise it at room temperature, by bringing the Curie point nearer. No such permittivity has a check against measurements. Of the checks against measurements that bear on such cells, r²SCAN+rVV10 passed 2 and missed 3, as the members' records say. Undoped SrTiO₃ is slightly ferroelectric here in r²SCAN+rVV10 and PBEsol, but not in the LDA, so a change that undoes this can raise its permittivity. The real crystal isn't polar even when cold, because of its ions' quantum motion, which is left out here."], "members": [{"member": "(001)", "note": "By formal charges, its ions' shifts give a polarisation in µC/cm² of 43.1 in r²SCAN+rVV10, 45.8 in PBEsol and 44.7 in the LDA. Its own record lists a doubt.", "r²SCAN+rVV10": 28.3, "PBEsol": 25.8, "LDA": 28.7}, {"member": "(110)", "note": "By formal charges, its ions' shifts give a polarisation in µC/cm² of 39 in r²SCAN+rVV10, 42.6 in PBEsol and 39.8 in the LDA. Its own record lists a doubt.", "r²SCAN+rVV10": 25.6, "PBEsol": 26.2, "LDA": 22.8}, {"member": "(111)", "note": "By formal charges, its ions' shifts give a polarisation in µC/cm² of 38.2 in r²SCAN+rVV10, 42.1 in PBEsol and 38.7 in the LDA. Its own record lists a doubt.", "r²SCAN+rVV10": 30.7, "PBEsol": 30.3, "LDA": 27.7}], "agreement": {"margin": 0.4, "all methods": {"on_each_member's_sign": {"agree": 3, "disagree": 0}, "on_each_pair's_order": {"agree": 1, "disagree": 1, "too_close_to_tell": 1}}, "PBEsol against r²SCAN+rVV10": {"on_each_member's_sign": {"agree": 3, "disagree": 0}, "on_each_pair's_order": {"agree": 2, "disagree": 0, "too_close_to_tell": 1}, "mean_difference": -0.767, "mean_absolute_difference_as_percent_of_the_mean_size": 4.1, "mean_absolute_difference_in_changes_between_members_as_percent_of_their_mean_size": 60.8}, "LDA against r²SCAN+rVV10": {"on_each_member's_sign": {"agree": 3, "disagree": 0}, "on_each_pair's_order": {"agree": 2, "disagree": 1}, "mean_difference": -1.8, "mean_absolute_difference_as_percent_of_the_mean_size": 7.3, "mean_absolute_difference_in_changes_between_members_as_percent_of_their_mean_size": 66.7}}}, {"quantity": "1000 over the mean static permittivity", "methods_and_checks": ["DFT in VASP at 0 K, in small ordered cells, from structures that the learned potential PET-MAD proposed. Each functional has its own relaxations. A ferroelectric cell's permittivity is that of one frozen domain. So a dopant or strain that makes it more polar can lower it here, and yet raise it at room temperature, by bringing the Curie point nearer. No such permittivity has a check against measurements. Of the checks against measurements that bear on such cells, r²SCAN+rVV10 passed 2 and missed 3, as the members' records say. Undoped SrTiO₃ is slightly ferroelectric here in r²SCAN+rVV10 and PBEsol, but not in the LDA, so a change that undoes this can raise its permittivity. The real crystal isn't polar even when cold, because of its ions' quantum motion, which is left out here."], "members": [{"member": "(001)", "note": "By formal charges, its ions' shifts give a polarisation in µC/cm² of 43.1 in r²SCAN+rVV10, 45.8 in PBEsol and 44.7 in the LDA. Its own record lists a doubt.", "r²SCAN+rVV10": 32.9, "PBEsol": 30.6, "LDA": 32.2}, {"member": "(110)", "note": "By formal charges, its ions' shifts give a polarisation in µC/cm² of 39 in r²SCAN+rVV10, 42.6 in PBEsol and 39.8 in the LDA. Its own record lists a doubt.", "r²SCAN+rVV10": 22.8, "PBEsol": 24.2, "LDA": 20.6}, {"member": "(111)", "note": "By formal charges, its ions' shifts give a polarisation in µC/cm² of 38.2 in r²SCAN+rVV10, 42.1 in PBEsol and 38.7 in the LDA. Its own record lists a doubt.", "r²SCAN+rVV10": 22.0, "PBEsol": 23.7, "LDA": 19.5}], "agreement": {"margin": 0.5, "all methods": {"on_each_member's_sign": {"agree": 3, "disagree": 0}, "on_each_pair's_order": {"agree": 2, "disagree": 0, "too_close_to_tell": 1}}, "PBEsol against r²SCAN+rVV10": {"on_each_member's_sign": {"agree": 3, "disagree": 0}, "on_each_pair's_order": {"agree": 2, "disagree": 0, "too_close_to_tell": 1}, "mean_difference": 0.267, "mean_absolute_difference_as_percent_of_the_mean_size": 6.9, "mean_absolute_difference_in_changes_between_members_as_percent_of_their_mean_size": 36.7}, "LDA against r²SCAN+rVV10": {"on_each_member's_sign": {"agree": 3, "disagree": 0}, "on_each_pair's_order": {"agree": 3, "disagree": 0}, "mean_difference": -1.8, "mean_absolute_difference_as_percent_of_the_mean_size": 6.9, "mean_absolute_difference_in_changes_between_members_as_percent_of_their_mean_size": 16.5}}}, {"quantity": "the permittivity between fields of ±1 MV/cm normal to the film", "methods_and_checks": ["DFT in VASP at 0 K, in small ordered cells, from structures that the learned potential PET-MAD proposed. Each functional has its own relaxations. Of the checks against measurements that bear on such cells, r²SCAN+rVV10 passed none and missed 1, as the members' records say."], "members": [{"member": "(001)", "note": "Its own record lists a doubt.", "r²SCAN+rVV10": 35.2, "PBEsol": 38.5, "LDA": 34.9}, {"member": "(110)", "note": "Its own record lists a doubt.", "r²SCAN+rVV10": 39.5, "PBEsol": 38.3, "LDA": 43.9}, {"member": "(111)", "note": "Its own record lists a doubt.", "r²SCAN+rVV10": 32.6, "PBEsol": 33.0, "LDA": 36.1}], "agreement": {"margin": 1.1, "all methods": {"on_each_member's_sign": {"agree": 3, "disagree": 0}, "on_each_pair's_order": {"agree": 1, "disagree": 1, "too_close_to_tell": 1}}, "PBEsol against r²SCAN+rVV10": {"on_each_member's_sign": {"agree": 3, "disagree": 0}, "on_each_pair's_order": {"agree": 2, "disagree": 0, "too_close_to_tell": 1}, "mean_difference": 0.833, "mean_absolute_difference_as_percent_of_the_mean_size": 4.6, "mean_absolute_difference_in_changes_between_members_as_percent_of_their_mean_size": 65.2}, "LDA against r²SCAN+rVV10": {"on_each_member's_sign": {"agree": 3, "disagree": 0}, "on_each_pair's_order": {"agree": 2, "disagree": 1}, "mean_difference": 2.53, "mean_absolute_difference_as_percent_of_the_mean_size": 7.6, "mean_absolute_difference_in_changes_between_members_as_percent_of_their_mean_size": 68.1}}}, {"quantity": "the gap, in eV", "methods_and_checks": ["DFT in VASP at 0 K, in small ordered cells, from structures that the learned potential PET-MAD proposed. Each functional has its own relaxations, but for the hybrids and any G₀W₀, which are on the r²SCAN+rVV10 structures. Of the checks against measurements that bear on such cells, HSE06 passed 1 and missed none, as the members' records say."], "members": [{"member": "(001)", "note": "Its own record lists a doubt.", "r²SCAN+rVV10": 3.2, "PBEsol": 2.85, "LDA": 2.8, "HSE06": 4.37, "dielectric-dependent hybrid": 4.59}, {"member": "(110)", "note": "Its own record lists a doubt.", "r²SCAN+rVV10": 2.9, "PBEsol": 2.58, "LDA": 2.4, "HSE06": 4.05, "dielectric-dependent hybrid": 4.22}, {"member": "(111)", "note": "Its own record lists a doubt.", "r²SCAN+rVV10": 2.85, "PBEsol": 2.57, "LDA": 2.33, "HSE06": 3.98, "dielectric-dependent hybrid": 4.17}], "agreement": {"margin": 0.02, "all methods": {"on_each_member's_sign": {"agree": 3, "disagree": 0}, "on_each_pair's_order": {"agree": 2, "disagree": 0, "too_close_to_tell": 1}}, "PBEsol against r²SCAN+rVV10": {"on_each_member's_sign": {"agree": 3, "disagree": 0}, "on_each_pair's_order": {"agree": 2, "disagree": 0, "too_close_to_tell": 1}, "mean_difference": -0.317, "mean_absolute_difference_as_percent_of_the_mean_size": 10.6, "mean_absolute_difference_in_changes_between_members_as_percent_of_their_mean_size": 20.0}, "LDA against r²SCAN+rVV10": {"on_each_member's_sign": {"agree": 3, "disagree": 0}, "on_each_pair's_order": {"agree": 3, "disagree": 0}, "mean_difference": -0.473, "mean_absolute_difference_as_percent_of_the_mean_size": 15.9, "mean_absolute_difference_in_changes_between_members_as_percent_of_their_mean_size": 34.3}, "HSE06 against r²SCAN+rVV10": {"on_each_member's_sign": {"agree": 3, "disagree": 0}, "on_each_pair's_order": {"agree": 3, "disagree": 0}, "mean_difference": 1.15, "mean_absolute_difference_as_percent_of_the_mean_size": 38.5, "mean_absolute_difference_in_changes_between_members_as_percent_of_their_mean_size": 11.4}, "dielectric-dependent hybrid against r²SCAN+rVV10": {"on_each_member's_sign": {"agree": 3, "disagree": 0}, "on_each_pair's_order": {"agree": 3, "disagree": 0}, "mean_difference": 1.34, "mean_absolute_difference_as_percent_of_the_mean_size": 45.0, "mean_absolute_difference_in_changes_between_members_as_percent_of_their_mean_size": 20.0}}}]}